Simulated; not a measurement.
{"film": "amorphous In–Ga oxide (In:Ga = 1:5)", "defect": "one added H", "method": "Plane-wave PAW DFT in VASP 6.6.1, with the potentials In_d, Ga_d_GW, Zn, O and H, at 450 eV, in a periodic amorphous cell of about 72 metal atoms, made self-consistent at the one k-point (¼, ¼, ¼). Each run begins with a rough one in PBEsol, which in a charged cell gives a BRMIX warning, as it starts from neutral atoms. Every run is a single point at a structure that r²SCAN relaxed in our DFT code, in a cell that a learned potential had quenched. A defect's structure is a minimum from a search about one site. It needn't be the lowest there, nor its charge the stable one. The cell has one defect for about 100 O, and a uniform background cancels any charge. Its O are matched to the perfect film's by the least movement, which also names any vacant site, and a distance from the defect is from the nearest of that site and its H. r²SCAN and LAK are meta-GGAs, and HSE06 is a screened hybrid. A shift is a core electron's binding energy, as XPS sees it, less its element's mean in the perfect cell. An initial-state shift has no hole, and is that of the depth of r²SCAN's 1s level, for the metals too. A shift with the hole comes from the cost in total energy of taking an electron from one atom's O 1s, In 3d, Ga 2p or Zn 2p shell and out of the cell, while the valence electrons relax, without spin, and the atoms and the other core electrons are held. That cost less the 1s level's depth is set against its mean over eight O, or two atoms of that metal, drawn at random from the perfect cell, and the difference is added to the initial-state shift. A defect's cell is aligned with the perfect one on the levels of the half of the atoms that lie furthest from the defect. The atoms described are any hydroxyl's O, the nearest metal to any H on metal and, where electrons are trapped, the nearby metal or pair of metals whose spheres gain most s electrons in r²SCAN. Beside an H, those must also match the metals that hold the electrons in our DFT code. If that leaves no O or no metal, the most changed one is added, which is that within 4 Å whose 1s level the defect moves most, up or down. In, Ga and Zn count as bonded to O within 2.65, 2.35 and 2.5 Å, and to H within 2.45, 2.2 and 2.25, and H to O within 1.3.", "film's_making": "The film is modelled by 8 cubic, periodic and stoichiometric cells of 180 atoms, with no surface and no hydrogen of their own. A learned potential cooled each from a melt, at 10 K/ps from 1,900 to 700 K, at no pressure. r²SCAN relaxed the cells to zero pressure, though a cube keeps a shear stress of about 1 GPa, and aged them: it put a vacancy (neutral, and +2) or a proton at each O, or a hydride beside each metal atom, relaxed, undid that and relaxed again, and kept any form that was over 0.04 eV lower with no O–O or metal–metal bond. A wider search can still find lower ones. A sputtered or ALD film isn't made so, and its structure may differ.", "known_errors": "An initial-state shift can have the wrong sign beside a defect: in our first 450 or so defects, r²SCAN's hole added 0.4 to 1.0 eV at a hydroxyl, and took 0.3 to 1.0 eV from a metal with trapped electrons, 0.2 ± 0.1 from a hydride's metal and 0.1 ± 0.2 from an O beside a vacancy. Beside a charged defect that was alone, with no free carriers, the shifts would be roughly 0.2 eV higher for each positive charge and lower for each negative one, which can be 100% of them, and that isn't added. The few drawn atoms leave the zero of the shifts with a hole unsure by about 0.04 eV, or 8% of a shift of 0.5 eV. In five defects' cells, a cutoff of 600 eV or four k-points moved r²SCAN's shifts by at most 0.01 eV, or 2% of their mean size. Between gases, such shifts were within about 5% of those of PySCF with all electrons, though each metal had only two or three gases. No larger cell was tried, and no second code has repeated a film.", "lab_check": "Against hydroxyls' measured O 1s shifts in eight crystalline hydroxides and oxyhydroxides, r²SCAN's were 14% (0.16 eV) off on average, mostly too small, which passes our bar of 25%. LAK's and HSE06's were 12% off. In amorphous InGaZnO₄, ZnGa₂O₄ and ZnAl₂O₄, seven separations of O 1s from a metal's line, less the same in that metal's own oxide, were 92% (0.23 eV) off in r²SCAN, which misses that bar, though the sources themselves scatter by 0.1 to 0.3 eV. The shifts of metal–metal bonds in GaSe and InSe had the right sign and were 33% too small, but are too few for a test. No shift at a vacancy or a hydride was checked.", "series": "XPS shifts: added H atoms in amorphous In–Ga oxide (In:Ga = 1:5)", "cell": {"name": "cell 1, site 114", "atoms_with_no_defect": "In12 Ga60 O108", "side_Å": 12.97, "film's_density_g/cm³": 5.5}, "charge": "−1", "hydrogen_is": "H on metal", "atoms_within_4_Å_of_the_defect_or_described_below,_by_their_numbers_in_this_cell,_xyz_in_Å": "H 180: 0.00 0.00 0.00; Ga 36: -0.71 0.48 -1.26; O 132: 1.53 0.60 1.72; O 173: -2.15 -0.62 1.41; O 86: 1.32 -1.82 -1.42; O 121: -0.65 2.47 0.81; O 114: -2.43 1.14 -0.79; O 131: 0.52 1.22 -2.47; O 147: -1.26 -0.95 -2.35; Ga 38: -2.24 1.33 1.11; Ga 67: 0.37 1.98 2.39; In 10: 2.00 -0.31 -2.67; Ga 33: 3.11 0.95 0.80; O 168: 3.16 0.61 -0.96; Ga 22: 1.89 -1.01 2.62; Ga 35: -1.35 -0.61 3.06; O 148: -1.30 1.21 2.91; Ga 39: -2.63 -2.13 0.52; In 2: -0.41 -2.80 -1.97; O 159: -1.30 -3.24 -0.08; O 156: 0.27 -1.38 3.41; O 77: 2.05 -2.62 1.68", "about_this_form": ["This form came from a search for H on metal, which usually isn't the lowest at this charge: in r²SCAN a hydroxyl beside a metal–metal bond is often lower."], "atoms": [{"line": "O 1s of atom 131", "is": "the most changed O within 4 Å", "neighbours_(and_how_many_O_each_metal_has)": "Ga at 1.84 Å (4 O), Ga at 1.88 Å (3 O), In at 2.14 Å (5 O)", "from_the_defect_Å": 2.81, "in_the_perfect_film": "Ga at 1.79 Å (4 O), Ga at 1.85 Å (4 O), In at 2.15 Å (5 O)", "moved_from_there_Å": 0.09, "initial-state_shift_in_r²SCAN_eV": -0.04, "of_which_the_change_from_the_perfect_film_eV": -0.62, "shift_with_the_hole_eV": {"r²SCAN": -0.11, "LAK": -0.08, "HSE06": -0.11}}, {"line": "Ga 2p of atom 36", "is": "the nearest metal to an H on metal", "neighbours": "O at 1.88, 1.88 and 1.90 Å; H at 1.53 Å; nearest metal Ga at 2.93 Å", "from_the_defect_Å": 1.53, "in_the_perfect_film": "O at 1.79, 1.84, 1.85 and 1.90 Å; nearest metal Ga at 2.73 Å", "moved_from_there_Å": 1.0, "initial-state_shift_in_r²SCAN_eV": -0.54, "of_which_the_change_from_the_perfect_film_eV": -0.64, "shift_with_the_hole_eV": {"r²SCAN": -0.64, "LAK": -0.65, "HSE06": -0.68}}], "other_atoms_within_4_Å": {"columns": "the atom (and its neighbours), its distance from the defect in Å, its initial-state shift in r²SCAN, and the change in that from the perfect film, in eV", "rows": ["O 132 (Ga3) 2.38 0.14 -0.06", "O 173 (Ga3) 2.65 0.02 -0.17", "O 86 (In3) 2.66 -0.09 -0.12", "O 121 (Ga3) 2.68 -0.27 -0.01", "O 114 (Ga3) 2.80 -0.34 -0.13", "O 147 (InGa2) 2.83 -0.54 -0.43", "Ga 38 (5 O) 2.83 -0.04 0.01", "Ga 67 (5 O) 3.13 -0.33 0.03", "In 10 (5 O) 3.35 0.29 -0.07", "Ga 33 (4 O) 3.35 0.00 -0.01", "O 168 (InGa2) 3.36 -0.35 -0.10", "Ga 22 (4 O) 3.39 0.04 0.03", "Ga 35 (4 O) 3.40 0.07 -0.02", "O 148 (Ga3) 3.41 -0.25 0.02", "Ga 39 (4 O) 3.42 -0.29 -0.09", "In 2 (6 O) 3.45 -0.15 -0.15", "O 159 (In2Ga) 3.49 -0.49 -0.05", "O 156 (Ga3) 3.69 0.00 0.04", "O 77 (InGa2) 3.73 0.23 0.04"]}, "initial-state_shifts_in_r²SCAN_of_the_cell's_108_O": {"mean_change_from_the_perfect_film_of_the_12_within_4_Å_eV": -0.13, "greatest_eV": {"here": 0.74, "at_the_same_sites_in_the_perfect_film": 0.76}, "number_over_+0.8_eV": {"here": 0, "at_the_same_sites_in_the_perfect_film": 0}}, "rough_addition_to_the_shifts_beside_the_defect_if_it_were_alone,_with_no_background_or_free_carriers,_as_a_point_charge_in_the_film's_calculated_static_permittivity_eV": -0.22, "mean_seconds_for_one_hole_on_16_vCPUs,_with_the_last_two_starting_from_r²SCAN's_orbitals": {"the start in PBEsol": 261, "r²SCAN": 406, "LAK": 448, "HSE06": 2698}, "run_times": ["r²SCAN ground state, with core levels and field gradients, in VASP, 2 runs (180 to 181 atoms): 590 to 906 s each on 16 vCPUs (AMD EPYC, Intel Xeon).", "single points with a core hole in r²SCAN, then LAK, then HSE06, in VASP, 2 runs (181 atoms): 2,705 to 4,924 s each on 16 vCPUs (AMD EPYC, Intel Xeon).", "LAK ground state, with core levels and field gradients, in VASP (181 atoms): 786 s on 16 vCPUs (Intel Xeon).", "HSE06 ground state, with core levels and field gradients, in VASP (181 atoms): 4,369 s on 16 vCPUs (AMD EPYC)."]}